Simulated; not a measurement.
{"formula": "WMo3Te2S6", "space_group": "P-6m2", "property": "Seebeck coefficient against doping and temperature", "of": {"carriers": "holes"}, "method": {"name": "Boltzmann equation at a constant relaxation time, on r²SCAN's bands with spin–orbit coupling and without rVV10", "program": "The DFT code and BoltzTraP2 26.3.1", "known_error": "In our tests on six undoped semimetals at 300 K, it had the wrong sign in four, and missed the measured coefficients by 9 to 177 μV/K. In later tests with the DFT code on ScAs and WSi₂, whose bands overlap by over 1 eV, it had the right signs, and missed their small coefficients by up to 7 μV/K. In our tests on 18 doped crystals with gaps under 1 eV in r²SCAN, it missed 76 measured coefficients by 24 μV/K in the median, and nine in ten by under 100."}, "notes": ["BoltzTraP2 interpolated the bands from 105 k-points that symmetry leaves distinct, and misses further points near the edges by about 4 meV.", "Each mass is that of one parabolic band with as many holes and the same conductivity or Seebeck coefficient. Those are of the holes alone, and count the undoped crystal's own among them.", "While one sign of carrier conducts, the coefficient depends on how the relaxation time changes with energy, and not on its length. The second set of values has scattering in proportion to the density of states, which in doped crystals missed measurements by more, nearly always falling short, and sometimes had the wrong sign. Among undoped semimetals it had the measured sign in CoSi, NbP, NbAs, TaAs and ScAs, but on r²SCAN's bands not in Fe₂VAl.", "Doping only moves the Fermi level in the static crystal's bands, which is crude at 10²¹ per cm³. Phonon drag and polarons are left out, and whether the crystal can be so doped or so heated isn't calculated."], "caution": "Some of these results are doubtful; see the notes after them.", "values": {"net_doping_per_cm3": [1e+18, 1e+19, 1e+20, 1e+21], "seebeck_coefficient_microvolt_per_K": {"300 K": [21, 22, 34, 15], "600 K": [10, 11, 25, 31], "900 K": [-1, 0, 12, 40]}, "seebeck_coefficient_with_scattering_by_density_of_states_microvolt_per_K": {"300 K": [6, 9, 38, 1], "600 K": [0, 2, 17, 3], "900 K": [-3, -2, 5, 4]}, "seebeck_coefficient_by_axis_microvolt_per_K": {"a": {"300 K": [21, 22, 34, 15], "600 K": [10, 12, 26, 31], "900 K": [-1, 0, 12, 40]}, "c": {"300 K": [-162, -157, -108, 30], "600 K": [-654, -656, -674, -11], "900 K": [-560, -562, -584, -550]}}, "conductivity_over_relaxation_time_1e18_per_ohm_m_s": {"300 K": [11, 11, 12, 29], "600 K": [15, 15, 15, 28], "900 K": [18, 18, 18, 27]}, "conductivity_over_relaxation_time_by_axis_1e18_per_ohm_m_s": {"a": {"300 K": [17, 17, 18, 44], "600 K": [22, 22, 23, 42], "900 K": [27, 27, 27, 41]}, "c": {"300 K": [0.00018, 0.00017, 0.00014, 0.00022], "600 K": [0.0034, 0.0033, 0.0023, 0.00029], "900 K": [0.042, 0.041, 0.031, 0.0032]}}, "undoped_seebeck_coefficient_microvolt_per_K": {"300 K": 20, "600 K": 10, "900 K": -1}, "undoped_seebeck_coefficient_with_scattering_by_density_of_states_microvolt_per_K": {"300 K": 5, "600 K": 0, "900 K": -3}, "undoped_seebeck_coefficient_by_axis_microvolt_per_K": {"a": {"300 K": 20, "600 K": 10, "900 K": -1}, "c": {"300 K": -162, "600 K": -654, "900 K": -560}}, "undoped_conductivity_over_relaxation_time_1e18_per_ohm_m_s": {"300 K": 11, "600 K": 15, "900 K": 18}, "undoped_conductivity_over_relaxation_time_by_axis_1e18_per_ohm_m_s": {"a": {"300 K": 17, "600 K": 22, "900 K": 27}, "c": {"300 K": 0.00018, "600 K": 0.0034, "900 K": 0.042}}, "undoped_carriers_of_each_sign_per_cm3": {"300 K": 1.2e+20, "600 K": 1.8e+20, "900 K": 2.5e+20}, "fermi_level_below_the_valence_band_top_eV": {"300 K": [0.02, 0.02, 0.04, 0.25], "600 K": [0.02, 0.02, 0.04, 0.25], "900 K": [0.02, 0.02, 0.04, 0.23]}, "conductivity_mass_in_electron_masses": {"300 K": [0.59, 0.59, 0.59, 0.96], "600 K": [0.66, 0.66, 0.67, 1.0], "900 K": [0.77, 0.77, 0.79, 1.1]}, "seebeck_mass_in_electron_masses": {"300 K": [1.5, 1.5, 1.3, 0.51], "600 K": [1.1, 1.1, 1.0, 0.56], "900 K": [0.89, 0.89, 0.86, 0.61]}, "highest_power_factor_over_relaxation_time_1e10_W_per_m_K2_s": {"300 K": 2.5, "600 K": 4.2, "900 K": 4.6}, "doping_at_that_power_factor_per_cm3": {"300 K": 3e+20, "600 K": 5e+20, "900 K": 8e+20}, "seebeck_coefficient_at_that_power_factor_microvolt_per_K": {"300 K": 40, "600 K": 45, "900 K": 43}, "overlap_of_these_bands_eV": 0.06}, "structure": {"cell": {"a": 3.254, "c": 25.834}, "sites": [["W", "1a", 0, 0, 0], ["Mo", "1b", 0, 0, 0.5], ["Mo", "2h", "1/3", "2/3", 0.2387], ["Te", "2h", "1/3", "2/3", 0.4259], ["S", "2g", 0, 0, 0.1795], ["S", "2g", 0, 0, 0.2979], ["S", "2h", "1/3", "2/3", 0.0594]], "relaxed_in": "r²SCAN+rVV10", "starting_structure": "a calculated one from the Alexandria database"}, "ground_state": {"method": "r²SCAN+rVV10", "program": "dft", "energy_above_hull_meV_per_atom": 63, "magnetic_order": "none"}, "notes_on_the_results": {"notes": ["The undoped crystal's own electrons and holes change the coefficient by 10 μV/K or more up to 10²⁰ per cm³ at 300 K, up to 10²⁰ at 600 K and up to 10²¹ at 900 K, and the second set's often at heavier doping and lower temperature too. Those values, of which some even have their sign reversed, hang on the overlap, and on giving electrons and holes the same relaxation time. r²SCAN can close a real gap.", "The bands have an overlap of 0.06 eV, against a gap or overlap of under 0.05 eV without spin–orbit coupling. A narrow gap or an overlap can change much with the method, and these results with it.", "Within 0.3 eV of their top, the valence bands have maxima at M (3 valleys, in one spin–orbit branch) and at L (3 valleys, in one spin–orbit branch). Valleys with a barrier of under 15 meV between them count as one. Where the coupling parts the spins, a valley that is named for a point may lie beside it.", "In so long a cell, one of the valleys that are listed at M and L may be only another's fold along c.", "If the real crystal has a gap, even HSE06 may leave it too narrow or closed, since the structure was relaxed without one, which can move the bonds that set it.", "The undoped values hang on the overlap, and the coefficient above all on the assumption that electrons and holes have the same relaxation time.", "The values without an axis are for grains of all orientations side by side. It can conduct under 5% as well along c as it does at best, so the coefficient there is of little use, and a few carriers of the other sign can set it.", "The highest power factor is sought among the dopings of 10¹⁷ to 10²¹ per cm³ that give the coefficient the carriers' own sign, and leave the Fermi level within 0.5 eV of the overlap. At 300, 600 and 900 K its coefficient is under 100 μV/K in size, so the carriers' own conduction of heat would leave a poor thermoelectric.", "The remaining notes are on the crystal's structure and ground state.", "The ground state's bands, in r²SCAN+rVV10, touch or overlap only slightly, and that functional can close a real gap."]}, "run_times": {"this_property": ["r²SCAN single point, 3 runs (12 atoms): from 7 s (49 k-points) to 40 s (450 k-points) on 4 vCPUs (Intel Xeon), summing to 76 s.", "r²SCAN single point with band energies, 2 runs (12 atoms, 288 k-points): 11 s (bands at 106 k-points) and 45 s (bands at 304 k-points) on 16 vCPUs.", "r²SCAN single point with band energies, 2 runs (12 atoms, 288 k-points): 32 s (bands at 8 k-points) and 54 s (bands at 49 k-points) on 4 vCPUs (Intel Xeon).", "r²SCAN+SOC single point with band energies, 3 runs (12 atoms, 338 k-points): from 55 s (bands at 38 k-points) to 89 s (bands at 61 k-points) on 16 vCPUs (Intel Xeon), summing to 3.3 min.", "BoltzTraP2, band interpolation and Boltzmann transport (12 atoms, 22 bands, 105 irreducible k-points): 6 s on 4 vCPUs (Intel Xeon).", "BoltzTraP2, band interpolation and search for valleys (12 atoms, 22 bands, 105 irreducible k-points): 5 s on 4 vCPUs (Intel Xeon).", "Together these used 80 vCPU-minutes."]}}